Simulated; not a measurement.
{"formula": "V3Si", "space_group": "Pm-3n", "property": "the elastic constants, and the bulk, shear and Young's moduli", "method": {"name": "small strains, starting from the crystal as relaxed in SCAN", "program": "VASP 6.6.1", "run_in": "SCAN", "as_run": ["VASP strained the relaxed crystal, in SCAN."], "in_general": "The cell is strained slightly along each independent direction, its atoms are relaxed, and the elastic constants are read from the stresses, in the ground state's own method and magnetic order. The moduli are Hill's means for a dense polycrystal at 0 K. They say how a perfect crystal gives at first, and nothing of when it yields or breaks. Our DFT code, VASP or ABINIT gives the forces and stresses, and our own scripts fit the constants to them. Outside our DFT code they also relax the atoms, and they correct VASP's stress for its cutoff."}, "notes": ["VASP strained the relaxed crystal, in SCAN."], "caution": "Some of these results are doubtful; see the notes after them.", "structure": {"cell": {"a": 4.671}, "sites": [["V", "6c", 0.25, 0, 0.5], ["Si", "2a", 0, 0, 0]], "relaxed_in": "SCAN", "starting_structure": "a measured one from the Crystallography Open Database"}, "values": {"bulk_modulus_in_GPa": null, "shear_modulus_in_GPa": null, "Young's_modulus_in_GPa": null}, "notes_on_the_results": {"notes": ["Stiffness: no reliable result. A strained cell lies 0.6 meV per atom lower than it would if its stress were linear in the strain, so the stresses give no reliable elastic constants. That can happen where a strain lets an open shell's orbitals or spins settle into another state, or where the crystal is near an instability.", "A linear fit to the stresses all the same gives, in GPa, C₁₁ = 336, C₁₂ = 141, C₄₄ = 75.9 (atoms relaxed under strains of about 2%). Hill's mean of those gives a bulk modulus of 206 GPa and a shear modulus of 83.9 GPa. These numbers may be far off, and don't count as results."]}, "run_times": {"this_calculation": ["The learned potential PET-OMat, finite-difference Hessian to precondition DFT's relaxation, 3 runs (8 atoms): 1 to 8 s each on 4 vCPUs (AMD EPYC), summing to 15 s.", "VASP, SCAN relaxation in a fixed cell for the elastic constants, 2 runs (8 atoms, 15×15×15 k-mesh, spin-polarised): 35 min (3 steps) and 59 min (4 steps) on 32 vCPUs (AMD EPYC).", "VASP, SCAN relaxation in a fixed cell for the elastic constants (8 atoms, 15×15×15 k-mesh, spin-polarised, 1 step): 10 min on 16 vCPUs (AMD EPYC).", "Together these used 53 vCPU-hours."]}}